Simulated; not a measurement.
{"formula": "Mn2FeO5", "space_group": "Cmcm", "property": "magnetic moments under pressure", "method": {"name": "r²SCAN+U (U = 1.7 eV on Mn and 2.5 eV on Fe), from cells of slightly less and more volume with the shape and atoms relaxed, at 0 K", "program": "dft", "known_error": "In our tests of r²SCAN on three strongly magnetic metals, the net moment's fall with pressure was within 12% of the measured one in two of them, but three times too small in YFe₂, and in 29 crystals whose d ln m/d ln V was 1 or more, another meta-GGA found no magnetic order in half, and typically differed by a factor of two in the rest."}, "notes": ["The remaining notes are on the crystal's structure and ground state.", "r²SCAN+U can choose the wrong magnetic order, or give one to a crystal that really has none."], "caution": "The crystal's structure or ground state is in some doubt; see the notes after the results.", "values": {"log_moment_slope_with_log_volume": 0.43, "hydrostatic_bulk_modulus_GPa": 167}, "structure": {"cell": {"a": 3.872, "b": 9.525, "c": 9.56}, "sites": [["Mn", "8f", 0, 0.1381, 0.0596], ["Fe", "4c", 0, 0.8005, 0.25], ["O", "4c", 0, 0.2247, 0.25], ["O", "8f", 0, 0.0518, 0.615], ["O", "8f", 0, 0.3149, 0.5587]], "relaxed_in": "r²SCAN+U (U = 1.7 eV on Mn and 2.5 eV on Fe)", "starting_structure": "a calculated one from the Open Quantum Materials Database"}, "ground_state": {"method": "r²SCAN+U", "program": "dft", "energy_above_hull_meV_per_atom": 54, "magnetic_order": "ferrimagnetic"}, "notes_on_the_results": {"notes": ["With 2% less and more volume (steps of 0.02 in ln V), and the shape and atoms relaxed, in the same magnetic order, the pressure changes by +3.49 and −3.18 GPa, which is a bulk modulus of 167 GPa. Each 1% of volume changes a by 0.34%, b by 0.38% and c by 0.28%.", "The integral of the spin density's size, which is 1.53 μB per atom, changes by −0.85% when squeezed and by +0.87% when stretched, so d ln m/d ln V is 0.43. The net moment doesn't change.", "The remaining notes are on the crystal's structure and ground state.", "The crystal comes out as a metal with its U, which suits insulators: a U favours moments, and an order of charges or orbitals that would open a gap can be missed."]}, "run_times": {"this_property": ["r²SCAN+U relaxation in a fixed cell, 6 runs (16 atoms, 640 k-points, spin-polarised): from 55 s (4 steps) to 71 s (5 steps) on 16 vCPUs (AMD EPYC), summing to 6.3 min."]}}